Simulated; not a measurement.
{"formula": "TiAu2", "space_group": "I4/mmm", "property": "Bader charges", "method": {"name": "r²SCAN, with Bader's analysis of the density", "program": "our DFT code", "known_error": "In our tests on over 100 crystals, our DFT code's and VASP's mean charges of an element differed by 0.01 e in the median, and by about 0.3 e at most, in perchlorates, where our DFT code's match a calculation with all the electrons."}, "notes": ["A Bader charge is not an oxidation state: in a salt it's usually smaller, and in an alloy it also counts how the atoms share the space.", "Our own script averages the atoms' charges, and gives any maximum of the density on a bond between two like atoms of a non-metal or metalloid to those atoms.", "Electrons between the atoms, as in an electride, count as an atom's unless the density has a maximum there.", "The values leave out spin–orbit coupling.", "The remaining notes are on the crystal's structure and ground state.", "r²SCAN can give a metal moments that are too large, or that the real one lacks, and can choose the wrong order."], "structure": {"cell": {"a": 3.434, "c": 8.585}, "sites": [["Ti", "2a", 0, 0, 0], ["Au", "4e", 0, 0, 0.3356]], "relaxed_in": "r²SCAN", "starting_structure": "a calculated one from the Materials Project"}, "values": {"mean_charges_e": {"Ti": 1.56, "Au": -0.78}, "mean_basin_volumes_Å3": {"Ti": 10.1, "Au": 20.3}}, "ground_state": {"method": "r²SCAN", "program": "our DFT code", "energy_above_hull_meV_per_atom": 0, "magnetic_order": "antiferromagnetic"}, "run_times": {"this_property": ["Our DFT code, r²SCAN single point with Bader charges (6 atoms, 2,000 k-points, spin-polarised): 36 s on 16 vCPUs (AMD EPYC)."]}}